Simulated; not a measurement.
{"film": "amorphous In–Ga oxide (In:Ga = 1:2)", "defect": "one F in place of an O", "method": "Plane-wave PAW DFT in our DFT code, at the one k-point (¼, ¼, ¼) and at the film's own fixed lattice. r²SCAN found the structures, with the middle of a smooth cutoff at 330 eV in the searches and then at 540 eV. HSE06, DD-PBE0 and HISS are single points at those structures, at 510 eV. DD-PBE0 has 1/ε∞ = 0.284 of exact exchange, by the film's calculated ε∞, and HISS is a double range-separated hybrid. An even number of electrons was relaxed without spin, and then tested for a lower magnetic state in r²SCAN, but not in the hybrids. \"HSE06, relaxed\" is no single point, but has each structure converged again in HSE06. At each charge DFT relaxed starting structures about the site. Where a first round of those gave a form of the wanted sort, with an even number of electrons, a learned potential proposed more. The lowest form of that sort was taken, which needn't be the lowest in the cell. Where hops were searched, it then settled, step by step, into any lower minimum that it reaches with its charge kept, either over less than 0.2 eV or, if that minimum is no hop away, by a way no higher than its lowest hop. The film wasn't annealed about it. At +1 it's the ion F⁻ at the chosen O's site, or within 2.5 Å of it. At −1, r²SCAN searched for a form that traps two further electrons on metals, of which one lies within 4.2 Å of that site or of the ion. Where there is none, or the level (+1/−1) lies over the conduction edge, it's a shallow donor as far as this search shows, and any such trap is at most metastable. Its starts had the ion at or beside its site, so that form and level are for an ion that has had no time to diffuse away. Parting into a neutral vacancy and a distant ion is often lower, and is estimated apart, where both were calculated. That adds the vacancy's formation energy to that of the added ion that is its cell's lowest in r²SCAN, with no interaction or barrier. Charge 0 wasn't searched, since all three traps of one electron that we tested gave it to the band in a larger cell. A formation energy has the Fermi level at the same method's conduction edge, counts F from ½F₂ and O from ½O₂ at rest, and has Kumagai and Oba's correction for a charge's images. A level (q/q′) is the Fermi level at which those charges' lowest forms tie. Unless they say otherwise, levels are counted from the same method's conduction edge in the perfect cell, with its atoms at rest, so a positive one is in the band. The valence edge is that cell's highest filled level, and a level under it means that the holes would rather be in the band. Two charges' forms may lie at different places, and what is calculated from both then includes the energy of that move. A site that has no such form, as one that traps nothing, has no value. Two sites that lead to one form count once. Each quantity is over the sites that have it in all the methods shown, if there are at least four, and a method that lacks over a fifth of its sites isn't shown. Any groups are by the metals about the defect's anion, or for a level or a filling about the O that was taken out.", "film's_making": "The film is modelled by 8 cubic, periodic and stoichiometric cells of 180 atoms, with no surface and no hydrogen of their own. A learned potential cooled each from a melt, at 10 K/ps from 1,900 to 700 K, at no pressure. r²SCAN relaxed the cells to zero pressure, though a cube keeps a shear stress of about 1 GPa, and aged them: it put a vacancy (neutral, and +2) or a proton at each O, or a hydride beside each metal atom, relaxed, undid that and relaxed again, and kept any form that was over 0.04 eV lower with no O–O or metal–metal bond. A wider search can still find lower ones. A sputtered or ALD film isn't made so, and its structure may differ.", "known_errors": {"levels": "At 30 sites of ten such defects in three compositions, r²SCAN's search was repeated with up to twice the starts and other random shakes. Of their 55 forms, 51 kept their energy within 0.05 eV. The other four differed by 0.3 to 0.5 eV (20 to 35% of r²SCAN's mean gap), two each way, so a search can miss a lower form. The two that fell were among the five traps beside F or Cl, so the level (+1/−1) may well be too high, there by 0.15 eV. In cells four times as large, relaxed again in r²SCAN at the lower cutoff and with no new search, 55 formation energies moved by 0.13 eV, and 39 levels by 0.12 (root mean squares; both about 9% of that gap). Those of charged added O, of two holes and of two trapped electrons moved by up to 0.5. At the same structures, 16 r²SCAN levels differed in VASP by 0.04 eV, and 47 formation energies by 0.08 (root mean squares; 3 and 6% of that gap). From each method's conduction edge, 27 two-electron levels of added O, and of N, F or Cl in an O's place, lay on average 0.60 eV higher in r²SCAN than in the RPA with G₀W₀'s edge, and 0.42 higher in HSE06 (20 and 14% of G₀W₀'s gap). DD-PBE0's and HISS's differed from the RPA's by 2 and 4% of it (root mean squares)."}, "lab_check": {"levels": "No energy or level of this defect in an amorphous film was compared with a measurement, so those and their trends with composition are unchecked. In crystals, the enthalpies of making ZnF₂ and GaF₃ from their metals' oxides and F₂, with O₂ given off, were compared with measured ones, at 298 K and with r²SCAN's harmonic modes. HSE06's were 2.5% off (0.05 eV for each F; a root mean square), within our bar of 0.2 eV, r²SCAN's and DD-PBE0's 3%, and HISS's 6%. In crystalline In₂O₃ and ZnO, r²SCAN's search found no form that traps further electrons. That agrees with measured films of In₂O₃ and (Mg,Zn)O, in which F is a shallow donor, though most of their F gives no carrier. HSE06's gap of amorphous InGaZnO₄ is 21% under measured ones, and DD-PBE0's and HISS's are 8 to 9% over."}, "density_g/cm³": 5.82, "sites": "16 in 8 cells, each an O that was chosen at random, apart from its cell's others", "of_which_are_in_a_lower_form_of_their_cell,_to_which_the_defect_led,_and_needn't_be_typical": 1, "of_which_had_their_hops_searched,_and_so_could_settle_lower": 15, "mean_gap_eV": {"r²SCAN": 1.85, "HSE06": 2.92, "DD-PBE0": 3.96, "HISS": 3.91, "HSE06, relaxed": 2.97}, "sites_with_a_form_from_r²SCAN's_search,_by_charge": {"+1": 16, "−1": 15}, "sites_with_no_trap_for_further_electrons_at_the_defect_in_r²SCAN,_which_alone_searched_them": 1, "sites_with_both_even_charges,_by_the_stablest_at_the_conduction_edge": {"r²SCAN": {"+1": 15}, "HSE06": {"+1": 15}, "DD-PBE0": {"+1": 10, "−1": 5}, "HISS": {"+1": 11, "−1": 4}, "HSE06, relaxed": {"+1": 14}}, "the formation energy at charge +1, in eV": {"sites": 16, "mean": {"r²SCAN": -0.83, "HSE06": -0.57, "DD-PBE0": -0.14, "HISS": -0.17, "HSE06, relaxed": -0.53}, "standard_deviation": {"r²SCAN": 0.37, "HSE06": 0.37, "DD-PBE0": 0.38, "HISS": 0.4, "HSE06, relaxed": 0.36}, "least": {"r²SCAN": -1.45, "HSE06": -1.26, "DD-PBE0": -0.85, "HISS": -0.95, "HSE06, relaxed": -1.22}, "most": {"r²SCAN": -0.19, "HSE06": 0.06, "DD-PBE0": 0.49, "HISS": 0.49, "HSE06, relaxed": 0.09}, "HSE06's_mean_by_the_metals": {"Ga2": "-0.37 at 3 sites", "In2Ga": "-0.86 at 3 sites", "InGa": "-0.59 at 3 sites", "InGa2": "-0.62 at 3 sites"}, "note": "At 1 of the 16 sites r²SCAN found no trap for further electrons at the defect."}, "the Fermi level at which the ion at charge +1 would take two electrons and part into a neutral vacancy and a distant ion, from the conduction edge, in eV": {"sites": 14, "mean": {"r²SCAN": 0.65, "HSE06": 0.45, "DD-PBE0": 0.03, "HISS": 0.15, "HSE06, relaxed": 0.42}, "standard_deviation": {"r²SCAN": 0.25, "HSE06": 0.25, "DD-PBE0": 0.25, "HISS": 0.26, "HSE06, relaxed": 0.25}, "least": {"r²SCAN": 0.21, "HSE06": 0.01, "DD-PBE0": -0.41, "HISS": -0.31, "HSE06, relaxed": -0.03}, "most": {"r²SCAN": 1.1, "HSE06": 0.9, "DD-PBE0": 0.46, "HISS": 0.54, "HSE06, relaxed": 0.86}, "HSE06's_mean_by_the_metals": {"Ga3": "0.72 at 3 sites", "In2Ga": "0.28 at 4 sites", "InGa2": "0.56 at 3 sites"}}, "the energy of filling the same site's vacancy from ½F₂, from charge 0 to +1, with electrons at the conduction edge, in eV": {"sites": 11, "mean": {"r²SCAN": -4.72, "HSE06": -4.3, "DD-PBE0": -3.95, "HISS": -4.35, "HSE06, relaxed": -4.26}, "standard_deviation": {"r²SCAN": 0.42, "HSE06": 0.41, "DD-PBE0": 0.41, "HISS": 0.41, "HSE06, relaxed": 0.41}, "least": {"r²SCAN": -5.47, "HSE06": -5.0, "DD-PBE0": -4.63, "HISS": -4.96, "HSE06, relaxed": -4.96}, "most": {"r²SCAN": -4.13, "HSE06": -3.68, "DD-PBE0": -3.31, "HISS": -3.67, "HSE06, relaxed": -3.63}, "HSE06's_mean_by_the_metals": {"Ga3": "-4.55 at 3 sites", "In2Ga": "-3.98 at 3 sites", "InGa2": "-4.40 at 3 sites"}, "note": "Those that have it needn't be typical."}, "the energy of filling the same site's vacancy from ½F₂, from charge +2 to +1, with electrons at the conduction edge, in eV": {"sites": 11, "mean": {"r²SCAN": -4.54, "HSE06": -4.49, "DD-PBE0": -4.98, "HISS": -5.16, "HSE06, relaxed": -4.51}, "standard_deviation": {"r²SCAN": 0.62, "HSE06": 0.66, "DD-PBE0": 0.66, "HISS": 0.7, "HSE06, relaxed": 0.67}, "least": {"r²SCAN": -5.49, "HSE06": -5.45, "DD-PBE0": -5.93, "HISS": -6.09, "HSE06, relaxed": -5.49}, "most": {"r²SCAN": -3.26, "HSE06": -3.16, "DD-PBE0": -3.64, "HISS": -3.73, "HSE06, relaxed": -3.16}, "HSE06's_mean_by_the_metals": {"Ga3": "-4.40 at 3 sites", "In2Ga": "-5.21 at 3 sites", "InGa2": "-3.89 at 3 sites"}, "note": "Those that have it needn't be typical."}, "the level (+1/−1) from the conduction edge, in eV": {"sites": 14, "mean": {"r²SCAN": 0.79, "HSE06": 0.58, "DD-PBE0": 0.16, "HISS": 0.27, "HSE06, relaxed": 0.54}, "standard_deviation": {"r²SCAN": 0.3, "HSE06": 0.31, "DD-PBE0": 0.31, "HISS": 0.34, "HSE06, relaxed": 0.3}, "least": {"r²SCAN": 0.33, "HSE06": 0.15, "DD-PBE0": -0.27, "HISS": -0.24, "HSE06, relaxed": 0.11}, "most": {"r²SCAN": 1.19, "HSE06": 0.98, "DD-PBE0": 0.6, "HISS": 0.88, "HSE06, relaxed": 0.93}, "note": "It leaves out the 1 at which r²SCAN found no trap. At 2 of the 14 the trap is shallow in r²SCAN, and a larger cell may not hold it."}, "the formation energy at charge −1, in eV": {"sites": 14, "mean": {"r²SCAN": 0.71, "HSE06": 0.56, "DD-PBE0": 0.14, "HISS": 0.35, "HSE06, relaxed": 0.52}, "standard_deviation": {"r²SCAN": 0.62, "HSE06": 0.65, "DD-PBE0": 0.66, "HISS": 0.74, "HSE06, relaxed": 0.64}, "least": {"r²SCAN": -0.37, "HSE06": -0.53, "DD-PBE0": -0.96, "HISS": -0.81, "HSE06, relaxed": -0.56}, "most": {"r²SCAN": 2.02, "HSE06": 2.01, "DD-PBE0": 1.7, "HISS": 2.26, "HSE06, relaxed": 1.94}, "HSE06's_mean_by_the_metals": {"Ga2": "1.19 at 4 sites", "In2Ga": "0.43 at 5 sites", "InGa": "0.20 at 3 sites"}, "note": "At 1 of the 16 sites r²SCAN found no trap for further electrons at the defect. At 2 of the 14 the trap is shallow in r²SCAN, and a larger cell may not hold it."}}